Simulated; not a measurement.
{"formula": "RbTaH2Cl8", "space_group": "P-1", "property": "effective masses", "method": {"name": "r²SCAN+rVV10 without spin–orbit coupling or phonons, as the bare bands' conductivity masses, averaged over each edge's carriers at 300 K", "program": "The DFT code and BoltzTraP2 26.3.1"}, "notes": ["A carrier's mass is the harmonic mean over directions.", "The distance to the next band is the least at one k-point, among the states within 0.1 eV of the edge.", "Spin–orbit coupling on its heavy atoms can change the masses markedly.", "Coordinates of k are in the reciprocal axes of the conventional cell.", "The remaining notes are on the crystal's structure and ground state.", "The gap of a halide in r²SCAN+rVV10 is typically 25 to 35% too narrow, by our tests."], "caution": "Some of these results are doubtful; see the notes after them.", "values": {"electron_mass_mₑ": 4.8, "electron_masses_by_direction_mₑ": {"at 8° from a": 2.7, "at 19° from the normal to the ab plane": 4.7, "at 3° from the normal to the ac plane": 21}, "electron_density_of_states_mass_mₑ": 5.7, "effective_density_of_conduction_states_at_300_K_per_cm3": 3.4e+20, "conduction_bottom_at": "zone-boundary point k = (0.5, 0.5, 0.5)", "distance_to_the_next_conduction_band_eV": 0.04, "hole_mass_mₑ": 5.2, "hole_masses_by_direction_mₑ": {"at 20° from [110]": 2.6, "at 25° from [1−10]": 6.5, "at 20° from [101]": 26}, "hole_density_of_states_mass_mₑ": 9.1, "effective_density_of_valence_states_at_300_K_per_cm3": 6.9e+20, "valence_top_at": "near k = (0.17, 0.04, 0.48)", "distance_to_the_next_valence_band_eV": 0.01}, "structure": {"cell": {"a": 6.18, "b": 6.574, "c": 8.081, "alpha": 75.19, "beta": 77.91, "gamma": 85.87}, "sites": [["Rb", "1a", 0, 0, 0], ["Ta", "1g", 0, 0.5, 0.5], ["H", "2i", 0.4294, 0.2902, 0.1895], ["Cl", "2i", 0.0563, 0.526, 0.7743], ["Cl", "2i", 0.1807, 0.8211, 0.3682], ["Cl", "2i", 0.3399, 0.3134, 0.4599], ["Cl", "2i", 0.4866, 0.2327, 0.043]], "relaxed_in": "r²SCAN+rVV10", "starting_structure": "a calculated one from the Alexandria database"}, "ground_state": {"method": "r²SCAN+rVV10", "program": "dft", "energy_above_hull_meV_per_atom": 27, "magnetic_order": "none"}, "notes_on_the_results": {"notes": ["The remaining notes are on the crystal's structure and ground state.", "The crystal's strongest bonds, judged by their lengths, formed layers before its relaxation, and now form a three-dimensional network."], "on_the_method": {"known_error": "We have no test on bands as narrow as its electrons' and holes', whose masses depend strongly on the functional, and whose real carriers often hop as small polarons."}}, "run_times": {"this_property": ["r²SCAN+rVV10 single point with band energies, 5 runs (12 atoms, 32 k-points): from 14 s (bands at 99 k-points) to 24 s (bands at 320 k-points) on 16 vCPUs (Intel Xeon), summing to 92 s.", "r²SCAN+rVV10 single point with band energies (12 atoms, 32 k-points, bands at 1 k-point): 8 s on 4 vCPUs (Intel Xeon).", "BoltzTraP2, band interpolation and Boltzmann transport (12 atoms, 9 bands, 613 irreducible k-points): 10 s on 4 vCPUs (Intel Xeon).", "Together these used 26 vCPU-minutes."]}}